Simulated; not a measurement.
{"formula": "SOCl2", "space_group": "P2_1/c", "property": "relaxed structure and formation energy", "method": {"name": "r²SCAN+rVV10", "program": "dft", "known_error": "On crystals of molecules or chains in our tests, it missed measured formation enthalpies by 0.07 eV per atom and volumes by 3% on average. Its competing phases and elements may have used any of our builds. Put on one zero, their energies agreed within 0.13 meV per atom in nine of ten, but about one magnetic run in fifty ended in another state."}, "notes": ["A learned potential took the relaxation's first steps, and DFT finished it. No distortion of lower symmetry was looked for, except any that an order of spins or orbitals brings, so the crystal may be unstable against one.", "The hull is built from a list of measured and predicted phases of these elements, in the same method. Most of those were relaxed by a learned potential and then loosely by DFT, which in a few left the potential's cell as it was.", "The cohesive energy is relative to free atoms, and not to free molecules.", "A label such as Cl1 counts that element's sites, in the structure's order.", "Our list of phases has no other structure of this formula, so none was compared.", "In a crystal of molecules, the gap in r²SCAN+rVV10 was typically 35 to 45% narrower than by G₀W₀ in our tests."], "values": {"formation_energy_eV_per_atom": -0.704, "energy_above_hull_meV_per_atom": 0, "cohesive_energy_eV_per_atom": 2.84, "band_gap_eV": 3.87, "gap_is_direct": true, "least_direct_gap_eV": 3.87, "density_g_per_cm3": 2.16, "volume_Å3_per_atom": 22.89, "magnetic_order": "none", "dimensions_of_bonding": 0, "is_polar": false, "nearest_neighbours_Å": {"S–O": 1.45, "S–Cl": 2.09}, "neighbours": {"S": "1 O at 1.45 Å and 2 Cl at 2.09 and 2.10 Å", "Cl1": "1 S at 2.10 Å", "Cl2": "1 S at 2.09 Å", "O": "1 S at 1.45 Å"}, "lowest_mixture_of_other_formulas": [{"formula": "SO2Cl2", "space_group": "Fdd2", "share_of_atoms": 0.625, "formation_energy_eV_per_atom": -0.866, "structure_is_from": "the Materials Project"}, {"formula": "SCl4", "space_group": "C2/c", "share_of_atoms": 0.208, "formation_energy_eV_per_atom": -0.347, "structure_is_by_analogy": true}, {"formula": "S2Cl2", "space_group": "Fdd2", "share_of_atoms": 0.167, "formation_energy_eV_per_atom": -0.269, "structure_is_from": "the Materials Project"}], "energy_above_that_mixture_meV_per_atom": -45}, "structure": {"cell": {"a": 8.696, "b": 5.747, "c": 7.446, "beta": 100.2}, "sites": [["S", "4e", 0.1621, 0.0576, 0.2582], ["Cl", "4e", 0.2532, 0.7345, 0.9108], ["Cl", "4e", 0.3761, 0.2075, 0.2329], ["O", "4e", 0.0908, 0.2044, 0.3782]], "relaxed_in": "r²SCAN+rVV10", "before_relaxation": {"source": "a calculated one from the Materials Project", "space_group": "P2_1/c", "cell": {"a": 8.974, "b": 5.85, "c": 7.681, "beta": 100.45}, "sites": [["S", "4e", 0.1651, 0.0625, 0.2575], ["Cl", "4e", 0.2494, 0.7219, 0.9097], ["Cl", "4e", 0.3733, 0.2052, 0.2345], ["O", "4e", 0.0958, 0.211, 0.3695]]}}, "notes_on_the_results": {"notes": ["The strongest bonds, judged by their lengths, form separate SOCl₂ groups, and the shortest contact between those is S–O at 3.03 Å.", "The formation energy is relative to orthorhombic S₈, Cl₂ molecules and O₂ molecules.", "No moments survive from a start with parallel spins.", "The band gap is direct, at a point near k = (0.06, 0.26, −0.12). The conduction bands are as low at a point near k = (0, 0.22, 0), to within 0.01 eV. Here k is in the reciprocal axes of the conventional cell."]}, "run_times": {"relaxation_and_ground_state": ["r²SCAN+rVV10 single point (16 atoms, 24 k-points, spin-polarised): 3 s on one H100 GPU.", "r²SCAN+rVV10 relaxation, 2 runs (16 atoms): 9 s (120 k-points, 2 steps) and 10 s (24 k-points, 13 steps) on 16 vCPUs (Intel Xeon).", "r²SCAN+rVV10 single point with band energies, 2 runs (16 atoms, 24 k-points): 8 s (bands at 85 k-points) and 9 s (bands at 78 k-points) on 16 vCPUs (AMD EPYC).", "r²SCAN+rVV10 single point with band energies (16 atoms, 24 k-points, bands at 15 k-points): 11 s on 4 vCPUs (AMD EPYC).", "Together these used 10 vCPU-minutes and 3 s of an H100."]}}